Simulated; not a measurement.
{"material": "amorphous Ge₉Se₉₁", "nominal_atomic_percent": {"Ge": 9.0, "Se": 91.0}, "how_its_cells_were_made": "A learned potential (a NEP) cooled 6 melts of about 100 atoms (starting temperature 1200 K) at 0.7 K/ps, under 0.3 GPa, and another, PET-MAD, annealed them. VASP, in r²SCAN+rVV10 without spin, then relaxed each glass's atoms and volume at 0 K. The melts were cooled under a load, which was chosen to bring six trial glasses near their measured densities. So fast a quench leaves more disorder than a real glass has, and the composition may really crystallise or unmix.", "cell": "Number 1 of 6. One cell's values scatter about the glass's.", "atoms_in_the_cell": {"Ge": 9, "Se": 91}, "structure": {"method": "A learned potential's quench, last relaxed in r²SCAN+rVV10 by our DFT code.", "cubic_cell_side_angstrom": 14.555, "positions_angstrom": {"Ge": [[5.47, 7.13, 6.34], [13.36, 12.77, 7.48], [7.38, 12.03, 3.3], [6.16, 11.95, 6.56], [0.47, 9.52, 0.67], [9.96, 14.03, 1.97], [10.17, 9.14, 9.65], [12.98, 2.17, 12.6], [8.4, 6.47, 8.49]], "Se": [[10.07, 7.43, 11.3], [3.23, 8.46, 13.03], [3.35, 14.3, 9.88], [1.26, 13.02, 0.77], [0.98, 4.64, 12.96], [12.45, 8.97, 8.97], [5.04, 11.53, 3.04], [9.95, 14.39, 14.11], [13.26, 5.15, 10.53], [4.53, 3.77, 13.63], [1.71, 7.04, 10.02], [0.45, 10.41, 2.89], [0.18, 1.09, 3.11], [13.6, 3.6, 1.53], [14.18, 14.43, 10.4], [10.3, 7.93, 3.66], [13.77, 10.71, 12.04], [2.45, 4.09, 0.16], [1.01, 10.17, 7.25], [6.21, 11.96, 8.95], [9.73, 5.45, 14.07], [8.02, 2.18, 10.17], [6.43, 6.52, 0.84], [12.98, 0.36, 8.41], [6.75, 10.21, 12.76], [9.86, 2.21, 6.05], [7.76, 2.71, 5.27], [8.53, 10.75, 1.66], [7.12, 1.2, 12.13], [13.82, 13.96, 1.6], [4.51, 4.45, 2.72], [7.75, 14.31, 2.82], [3.85, 12.17, 9.06], [0.71, 7.13, 0.84], [1.69, 8.65, 3.88], [5.91, 2.63, 2.33], [14.45, 5.22, 6.97], [2.44, 10.33, 14.17], [12.99, 10.33, 14.2], [2.54, 1.15, 8.15], [11.5, 0.72, 3.15], [3.95, 6.03, 9.9], [4.52, 10.31, 5.85], [7.93, 6.58, 10.81], [11.76, 6.29, 0.24], [8.38, 6.65, 4.04], [4.14, 13.67, 2.69], [1.78, 13.74, 13.14], [11.37, 11.59, 6.86], [0.38, 11.69, 8.95], [5.34, 13.43, 14.23], [11.67, 3.56, 11.11], [9.6, 11.33, 10.49], [2.75, 8.98, 10.75], [12.54, 14.42, 12.09], [12.48, 10.38, 5.1], [14.37, 13.03, 5.33], [0.71, 2.53, 11.97], [8.05, 3.27, 2.95], [4.26, 2.71, 8.02], [9.0, 10.92, 12.71], [13.33, 8.54, 11.08], [10.26, 5.02, 8.35], [3.72, 14.36, 4.93], [6.53, 8.09, 4.41], [8.65, 1.8, 13.8], [4.08, 3.76, 10.17], [8.8, 8.68, 7.76], [5.8, 14.26, 5.95], [10.58, 11.74, 2.24], [6.66, 5.37, 7.34], [12.09, 5.25, 2.33], [8.34, 7.36, 14.42], [8.2, 11.38, 5.48], [2.2, 1.62, 2.39], [5.44, 12.04, 12.24], [11.86, 8.18, 5.49], [3.78, 0.4, 13.42], [12.18, 2.18, 0.34], [3.91, 4.02, 5.01], [5.31, 5.92, 13.34], [3.36, 6.15, 5.75], [4.64, 8.87, 7.73], [0.21, 6.99, 3.14], [0.17, 4.09, 9.01], [9.77, 0.74, 9.59], [10.82, 5.31, 6.04], [12.73, 4.0, 5.9], [10.3, 14.47, 5.93], [9.05, 13.8, 7.93], [1.85, 11.84, 5.84]]}}, "density": {"method": "The volume that VASP's r²SCAN+rVV10 gave after the learned potential's quench.", "known_error": "It was about 4% under the measured density in 32 chalcogenide glasses and films.", "g_per_cm3": 4.22}, "thermal_conductivity": {"method": "Calculated by the harmonic theory of Allen and Feldman, in r²SCAN+rVV10 without spin, by our plane-wave PAW DFT code. That relaxed the cell's atoms again at its volume, to 0.003 eV/Å, and found its force constants by perturbation theory, at 300 eV and Γ. They were interpolated to 4×4×4 wavevectors. The long-ranged forces of the Born charges are left out in this cell, where the filled and empty levels at that k-point, which may be a defect's, lie within 0.5 eV, and the levels there are smeared by 0.05 eV. A mode's diffusivity sums its couplings to the others by the heat flux, and we gave that sum's delta function a Gaussian's standard deviation of 0.35 meV, which is four spacings of the lower half of the modes. The modes have Bose–Einstein statistics, and the structure is frozen at every temperature. Anharmonicity, the long free paths of sound waves, any electrons' heat and a film's interfaces are left out.", "known_error": "It usually reads low, and it failed its check on changes. For about 35 chalcogenide glasses and films at room temperature, it gave a median of about 0.75 of the measured value, and 0.6 to 1.15 for eight in ten. Most bulk selenides read about 0.7, as did Ge₂Sb₂Te₅, the best-measured film, while one laboratory's films and two Te-rich glasses mostly read high. It followed the changes among bulk Ge–Ga–Se glasses, but among like tellurides it did worse than assuming none. Other temperatures are unchecked, and many such glasses soften or crystallise below 600 K.", "cautions": ["Some of these results are doubtful; see the notes after them."], "at_300_k_w_per_m_k": 0.136, "along_x_y_and_z_at_300_k_w_per_m_k": [0.132, 0.136, 0.141], "by_temperature_w_per_m_k": {"100 K": 0.126, "150 K": 0.132, "200 K": 0.134, "250 K": 0.135, "300 K": 0.136, "400 K": 0.137, "500 K": 0.137, "600 K": 0.137}, "notes_on_the_results": {"cautions": ["In this cell, some interpolated modes away from Γ are imaginary, and are left out."]}}, "run_times": ["r²SCAN+rVV10 relaxation, perturbation theory and Allen–Feldman sums in our DFT code (100 atoms): 1,275 s on 16 vCPUs (AMD EPYC)."]}